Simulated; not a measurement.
{"formula": "EuFe2B6", "space_group": "Immm", "property": "magnetic ground state among collinear orders", "method": {"name": "r²SCAN", "program": "dft", "known_error": "On metals of V to Ni other than oxides and halides in our tests, it told rightly whether a magnet has a net moment or is an antiferromagnet in 82 of 96, made strong magnets' net moments 14% too large on average, and gave moments to 13 of 22 that have no magnetic order. Its competing phases and elements may have used any of our builds. Put on one zero, their energies agreed within 0.13 meV per atom in nine of ten, but about one magnetic run in fifty ended in another state."}, "notes": ["The moments are spins alone, and a site's is that within a sphere whose radius is about 0.4 of its atom's shortest bond.", "r²SCAN puts Eu's filled 4f levels too high, which narrows the gap of a compound of divalent Eu or closes it, and its volume can be 5% too small. It also binds trivalent Eu too weakly, by about 0.6 eV for each Eu atom beyond its usual error, in our test against measurement. r²SCAN puts the magnetic metals Cr, Fe and Co too low in energy beside many of their compounds, so one that has been made can seem unstable, most of all where that element is among its competing phases.", "Plain r²SCAN's moments in the antiferromagnetic metals that we tested were about right where the measured ones are large, but 1 to 2 μB too high where those are about 2 μB or less. Plain r²SCAN also gives moments, small or large, to many metals that have no magnetic order."], "caution": "Some of these results are doubtful; see the notes after them.", "structure": {"cell": {"a": 3.084, "b": 6.388, "c": 8.286}, "sites": [["Eu", "2a", 0, 0, 0], ["Fe", "4j", 0.5, 0, 0.3447], ["B", "4h", 0, 0.1398, 0.5], ["B", "8l", 0, 0.2357, 0.3042]], "relaxed_in": "r²SCAN", "starting_structure": "a calculated one, made by putting other elements into a structure from the Materials Project or the Crystallography Open Database and relaxing it with the learned potential PET-OMat"}, "values": {"magnetic_order": "antiferromagnetic", "kind_of_order_is_decided_in_this_method": true, "net_moment_μB_per_formula_unit": 0.0, "site_moments_μB": {"Eu": [6.52, -6.52], "Fe": [1.56, -1.56]}, "list_of_orders": [{"order": "the ground state's order (spins opposed in none of the Fe–Fe pairs at 2.61 Å, none at 3.07 Å, all at 3.87 Å and none of the Eu–Fe pairs at 3.22 Å)", "energy_meV_per_magnetic_atom": -56}, {"order": "Eu opposed to Fe (spins opposed in none of the Fe–Fe pairs at 2.61 Å, none at 3.07 Å, none at 3.87 Å and all of the Eu–Fe pairs at 3.22 Å)", "energy_meV_per_magnetic_atom": -46}, {"order": "spins opposed in none of the Fe–Fe pairs at 2.61 Å, none at 3.07 Å, all at 3.87 Å and all of the Eu–Fe pairs at 3.22 Å", "energy_meV_per_magnetic_atom": -40}, {"order": "spins opposed in all of the Fe–Fe pairs at 2.61 Å, none at 3.07 Å, all at 3.87 Å and half of the Eu–Fe pairs at 3.22 Å", "energy_meV_per_magnetic_atom": -29}, {"order": "parallel spins", "energy_meV_per_magnetic_atom": 0}]}, "ground_state": {"method": "r²SCAN", "program": "dft", "energy_above_hull_meV_per_atom": 56}, "notes_on_the_results": {"notes": ["By their coarse meshes of k-points, the list's energies can be several meV off.", "Fe spins are parallel out to 3.08 Å, and opposed in all of the Fe–Fe pairs at 3.88 Å and in none at 4.02 Å. Eu spins are parallel out to 3.08 Å, and opposed in all of the Eu–Eu pairs at 5.45 Å and in none at 6.17 Å. The spins form alternating (010) layers, 3.2 Å apart.", "This is the lowest state found from 17 collinear starts. The list's distances and energies, per Eu or Fe atom, are from rougher runs with fewer k-points, on the structure relaxed from parallel spins. With the two compared states relaxed and with the full k-points, this state lies 59 meV per Eu or Fe atom below parallel spins. The list leaves out further states, from −12.6 up.", "By our own fit to the orders' energies, the couplings compete. So a non-collinear order, which this search leaves out, may be lower."]}}